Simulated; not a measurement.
{"formula": "NaTl3Be2F8", "space_group": "P-3m1", "property": "relaxed structure and formation energy", "method": {"name": "r²SCAN", "program": "our DFT code", "known_error": "On oxides and halides in our tests, it missed measured formation enthalpies by 0.07 eV per atom and volumes by 1% on average. Its competing phases and elements may have used any of our builds. Put on one zero, their energies agreed within 0.13 meV per atom in nine of ten, but about one magnetic run in fifty ended in another state."}, "notes": ["A learned potential took the relaxation's first steps, and DFT finished it. No distortion of lower symmetry was looked for, except any that an order of spins or orbitals brings, so the crystal may be unstable against one.", "The values with spin–orbit coupling rest on a further run, with no atom moved. All the others leave it out. In our tests on six compounds, our DFT code and VASP differed by 0.01 eV per atom on average in the coupling's effect on the formation energy.", "The hull is built from a list of measured and predicted phases of these elements, in the same method. Most of those were relaxed by a learned potential and then loosely by DFT, which in a few left the potential's cell as it was.", "Without spin–orbit coupling, which lowers free atoms of Tl, Pb, Bi and Po, the cohesive energy is too high.", "A label such as Tl1 counts that element's sites, in the structure's order.", "The formation energy is relative to bcc Na, hcp Tl, hcp Be and F₂ molecules.", "Our list of phases has no other structure of this formula, so none was compared.", "The relaxed crystal is itself among the listed phases, one from the Materials Project.", "Without spin–orbit coupling, the gap in r²SCAN of a halide of Tl or Pb is typically about 10% too narrow.", "With spin–orbit coupling a gap in r²SCAN is usually too narrow, so it needn't be nearer the real one than the gap without."], "values": {"formation_energy_eV_per_atom": -2.796, "energy_above_hull_meV_per_atom": 0, "cohesive_energy_eV_per_atom": 4.36, "band_gap_eV": 4.56, "gap_is_direct": false, "least_direct_gap_eV": 4.63, "density_g_per_cm3": 6.32, "volume_Å3_per_atom": 15.12, "magnetic_order": "none", "formation_energy_with_spin_orbit_eV_per_atom": -2.753, "band_gap_with_spin_orbit_eV": 4.34, "least_direct_gap_with_spin_orbit_eV": 4.4, "dimensions_of_bonding": 3, "is_polar": false, "nearest_neighbours_Å": {"Be–F": 1.52, "Na–F": 2.31, "Tl–F": 2.6}, "neighbours": {"Na": "6 F at 2.31 Å [NaF₆ octahedron]", "Tl1": "12 F (6 at 2.97 and 6 at 3.31 Å)", "Tl2": "7 F (1 at 2.60 and 6 at 2.87 Å) [3 more F at 3.15 Å]", "Be": "4 F (1 at 1.52 and 3 at 1.57 Å) [BeF₄ tetrahedron]", "F1": "1 Be at 1.52 Å and 4 Tl (1 at 2.60 and 3 at 3.31 Å)", "F2": "1 Be at 1.57 Å, 1 Na at 2.31 Å and 3 Tl (2 at 2.87 and 1 at 2.97 Å)"}, "shortest_distances_of_other_pairs_Å": {"Tl–Be": 3.34, "Na–Tl": 3.59, "Na–Be": 3.84}, "lowest_mixture_of_other_formulas": [{"formula": "Tl2BeF4", "space_group": "Pnma", "share_of_atoms": 0.75, "formation_energy_eV_per_atom": -2.64, "structure_is_from": "the Materials Project"}, {"formula": "Na2BeF4", "space_group": "Pnma", "share_of_atoms": 0.25, "formation_energy_eV_per_atom": -3.252, "structure_is_from": "the Materials Project"}], "energy_above_that_mixture_meV_per_atom": -3}, "structure": {"cell": {"a": 5.724, "c": 7.459}, "sites": [["Na", "1a", 0, 0, 0], ["Tl", "1b", 0, 0, 0.5], ["Tl", "2d", "1/3", "2/3", 0.1864], ["Be", "2d", "1/3", "2/3", 0.7388], ["F", "2d", "1/3", "2/3", 0.5344], ["F", "6i", 0.1851, 0.8149, 0.8128]], "relaxed_in": "r²SCAN", "before_relaxation": {"source": "a calculated one from the Materials Project", "space_group": "P-3m1", "cell": {"a": 5.863, "c": 7.574}, "sites": [["Na", "1a", 0, 0, 0], ["Tl", "1b", 0, 0, 0.5], ["Tl", "2d", "1/3", "2/3", 0.1877], ["Be", "2d", "1/3", "2/3", 0.733], ["F", "2d", "1/3", "2/3", 0.5291], ["F", "6i", 0.1866, 0.8134, 0.8066]]}}, "notes_on_the_results": {"notes": ["Through its 6 F, Na shares faces with 2 Tl, edges with 6 Tl, and corners with 6 Be. Through its 12 F, Tl1 shares faces with 2 Na and 6 Tl, and edges with 6 Tl and 6 Be. Through its 7 F, Tl2 shares faces with 3 Tl, edges with 3 Na and 3 Be, and corners with 6 Tl and 1 Be. Through its 4 F, Be shares edges with 6 Tl, and corners with 3 Na and 1 Tl.", "No moments survive from a start with parallel spins.", "The band gap is indirect, from a point near k = (0.34, 0.31, 0.5) to L. The least direct gap lies at L. Here k is in the reciprocal axes of the conventional cell."]}, "run_times": {"relaxation_and_ground_state": ["Our DFT code, r²SCAN single point, 2 runs (14 atoms): 3 s (36 k-points) and 8 s (48 k-points, spin-polarised) on 4 vCPUs.", "Our DFT code, r²SCAN relaxation, 2 runs (14 atoms): 12 s (240 k-points, 2 steps) and 18 s (48 k-points, 6 steps) on 4 vCPUs.", "Our DFT code, r²SCAN single point with band energies, 3 runs (14 atoms, 48 k-points): from 5 s (bands at 10 k-points) to 12 s (bands at 40 k-points) on 4 vCPUs, summing to 22 s.", "Our DFT code, r²SCAN+SOC single point with band energies, 2 runs (14 atoms, 36 k-points): 15 s (with a search for the band edges over many further k-points) and 19 s (bands at 11 k-points) on 4 vCPUs (Intel Xeon).", "Together these used 6.5 vCPU-minutes."]}}